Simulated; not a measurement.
{"formula": "LuBr3", "space_group": "C2/m", "property": "orbital make-up of the electronic states", "method": {"name": "r²SCAN+rVV10, with Löwdin's projections of the states", "program": "our DFT code", "known_error": "In our tests on 61 crystals, our DFT code and VASP agreed within 0.05 eV on a centre and 1 point on a share nine times in ten, but another choice of orbitals often changes a share by 10 to 60% of itself, and typically moves a centre by 0.1 eV, or by 0.3 for an early metal's d and 0.7 for a metal's p."}, "notes": ["Our DFT code projects the states on free atoms' orbitals, made orthogonal by Löwdin's method, and our own script averages over energy, so counts and shares are approximate.", "A shell's centre is the mean energy of the middle 80% of its filled states, over all its element's atoms, and its marks are the means around their 10% and 90% points. Its count includes its share of the bonds, so a formally empty shell has one too.", "Energies are from the valence-band top, and states are counted down to −12 eV, or −17 for Lu 5d and Br 4p. A shell may have gaps between its marks, so its centre is a mean and needn't be a level. Weight in a distant band can pull a mark far out, and the centre too.", "The shares of the highest filled and the lowest empty state are means over any states that are degenerate with them. Those within 0.3 eV can differ, since a flatter band nearby can outweigh that state.", "The rest of the states lies in shells that aren't named, such as most elements' outer s, or in no orbital, as between the atoms. Most metals' empty p shells aren't projected on, so their neighbours' counts and shares take in part of that weight.", "The d shell of Lu is wide enough to take in part of the neighbours' states, so its weight in the filled states can be too high.", "r²SCAN puts Lu's filled 4f levels too high, so their centre is too shallow.", "These states are calculated without spin–orbit coupling, which would split Br 4p and Lu 4f.", "The remaining notes are on the crystal's structure and ground state.", "The gap of a halide in r²SCAN+rVV10 is typically 25 to 35% too narrow, by our tests."], "caution": "The crystal's structure or ground state is in some doubt; see the notes after the results.", "values": {"filled_shells": {"Lu 5d": {"electrons_per_atom": 1.8, "centre_eV": null, "lower_mark_eV": null, "upper_mark_eV": -1.0}, "Lu 4f": {"electrons_per_atom": 14.0, "centre_eV": -3.4, "lower_mark_eV": -3.5, "upper_mark_eV": -3.3}, "Br 4p": {"electrons_per_atom": 5.3, "centre_eV": -1.42, "lower_mark_eV": -2.7, "upper_mark_eV": -0.4}}, "shares_within_0.3_eV_of_the_valence_band_top_percent": {"Br 4p": 97, "Lu 5d": 2, "Lu 4f": 1, "the rest": 1}, "shares_within_0.3_eV_of_the_conduction_band_bottom_percent": {"Lu 5d": 80, "Br 4p": 13, "the rest": 7}, "shares_of_the_highest_filled_state_percent": {"Br 4p": 98, "Lu 4f": 2, "the rest": 1}, "shares_of_the_lowest_empty_state_percent": {"Lu 5d": 77, "Br 4p": 14, "the rest": 10}}, "structure": {"cell": {"a": 6.902, "b": 11.933, "c": 6.749, "beta": 109.8}, "sites": [["Lu", "4g", 0, 0.1664, 0], ["Br", "4i", 0.2307, 0, 0.2501], ["Br", "8j", 0.2448, 0.174, 0.7548]], "relaxed_in": "r²SCAN+rVV10", "starting_structure": "a calculated one from the Alexandria database"}, "ground_state": {"method": "r²SCAN+rVV10", "program": "our DFT code", "energy_above_hull_meV_per_atom": 0, "magnetic_order": "none"}, "notes_on_the_results": {"notes": ["Part of Lu 5d lies far down, among the s bands, which pull its lower mark down to −13.6 eV, and can pull its centre too, which comes out at −3.42 eV, so neither is given as a value.", "The remaining notes are on the crystal's structure and ground state.", "Learned potentials relaxed some other structures of this formula and put them higher, and DFT didn't calculate them, so one may still be lower."]}, "run_times": {"this_property": ["Our DFT code, r²SCAN+rVV10 single point with density of states (8 atoms, 100 k-points, 900-point k-mesh for the density of states): 34 s on 16 vCPUs (Intel Xeon)."]}}